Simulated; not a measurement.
{"formula": "NaI", "space_group": "Fm-3m", "property": "Bader charges", "method": {"name": "r²SCAN+rVV10, with Bader's analysis of the density", "program": "our DFT code", "known_error": "In our tests on over 100 crystals, our DFT code's and VASP's mean charges of an element differed by 0.01 e in the median, and by about 0.3 e at most, in perchlorates, where our DFT code's match a calculation with all the electrons."}, "notes": ["A Bader charge is not an oxidation state: in a salt it's usually smaller, and in an alloy it also counts how the atoms share the space.", "Our own script averages the atoms' charges, and gives any maximum of the density on a bond between two like atoms of a non-metal or metalloid to those atoms.", "The values leave out spin–orbit coupling.", "The remaining notes are on the crystal's structure and ground state.", "The gap of a halide in r²SCAN+rVV10 is typically 25 to 35% too narrow, by our tests.", "With spin–orbit coupling a gap in r²SCAN+rVV10 is usually too narrow, so it needn't be nearer the real one than the gap without."], "structure": {"cell": {"a": 6.396}, "sites": [["Na", "4a", 0, 0, 0], ["I", "4b", 0.5, 0.5, 0.5]], "relaxed_in": "r²SCAN+rVV10", "starting_structure": "a measured one from the Crystallography Open Database"}, "values": {"mean_charges_e": {"Na": 0.87, "I": -0.87}, "mean_basin_volumes_Å3": {"Na": 10.2, "I": 55.2}}, "ground_state": {"method": "r²SCAN+rVV10", "program": "our DFT code", "energy_above_hull_meV_per_atom": 0, "magnetic_order": "none"}, "run_times": {"this_property": ["Our DFT code, r²SCAN+rVV10 single point with Bader charges (2 atoms, 8×8×8 k-mesh): 4 s on 4 vCPUs (AMD EPYC)."]}}